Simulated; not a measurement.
{"series": "CH2NH2* → CHNH2* + H*, on the clean faces of conductors", "what_changes": "the face", "about": "These values are gathered from the members' own records, and the series may have further members that aren't given here. A pair of members is compared in the methods that have both. The methods disagree on it if two put it in opposite orders, each by more than any stated margin, and it's otherwise too close to tell if one is within that margin. Signs are counted likewise. A percentage is null where the mean size is within the margin. Agreement between methods doesn't show that they're right.", "quantities": [{"quantity": "the reaction's energy, in eV", "methods_and_checks": ["Plane-wave PAW DFT. rev-vdW-DF2 made the structures and vibrations, from starts that learned potentials proposed, and r²SCAN+rVV10, optB88-vdW and RPBE are single points on those structures. optB88-vdW is close kin to rev-vdW-DF2, so their agreement shows little, and RPBE has no dispersion, so it binds large fragments too weakly. A star marks what is adsorbed. Each fragment is alone in its cell on a clean face, where a film that grows is crowded and rough. Energies are electronic, with no zero-point energy unless they say so. Against 9 binding energies of H, O and small molecules on Ru, Rh and Ir, derived from measurements, the mean absolute error was 0.33 eV (29% of the mean size) in rev-vdW-DF2, 0.49 (43%) in r²SCAN+rVV10, 0.33 (29%) in optB88-vdW and 0.29 (25%) in RPBE. In rev-vdW-DF2, all of them were too strong. RPBE's error is mostly that of NH₃ and two alkanes, which it binds too weakly or not at all. In rev-vdW-DF2, 7 differences between them of over 0.2 eV (0.61 on average) were 25% off, and 100% had the right sign. So rev-vdW-DF2 missed our pass mark (0.2 eV and 25%, with differences under 50% off and 85% right in sign). Trends between faces are barely tested. No measured case had a halogen, a precursor or a large ligand, or was on Mo or a compound."], "members": [{"member": "Al₃Sc(111)", "rev-vdW-DF2": -0.21, "r²SCAN+rVV10": -0.27, "optB88-vdW": -0.22, "RPBE": -0.07}, {"member": "Al₃Ta(110)", "rev-vdW-DF2": 1.05, "r²SCAN+rVV10": 1.12, "optB88-vdW": 1.07, "RPBE": 1.28}, {"member": "Al₃Ti(110)", "rev-vdW-DF2": 0.71, "r²SCAN+rVV10": 0.77, "optB88-vdW": 0.73, "RPBE": 1.03}, {"member": "C49-TiSi₂(021)", "rev-vdW-DF2": 0.47, "r²SCAN+rVV10": 0.48, "optB88-vdW": 0.51, "RPBE": 0.61}, {"member": "C54-TiSi₂(111)", "rev-vdW-DF2": 0.27, "r²SCAN+rVV10": 0.31, "optB88-vdW": 0.3, "RPBE": 0.49}, {"member": "C54-TiSi₂(131)", "rev-vdW-DF2": 0.1, "r²SCAN+rVV10": 0.14, "optB88-vdW": 0.16, "RPBE": 0.33}, {"member": "Co(0001)", "rev-vdW-DF2": -0.04, "r²SCAN+rVV10": -0.02, "optB88-vdW": 0.04, "RPBE": 0.09}, {"member": "CoAl(110)", "rev-vdW-DF2": -0.33, "r²SCAN+rVV10": -0.45, "optB88-vdW": -0.25, "RPBE": -0.26}, {"member": "CoSi(100)", "rev-vdW-DF2": 0.27, "r²SCAN+rVV10": 0.24, "optB88-vdW": 0.35, "RPBE": 0.38}, {"member": "CoSi₂(110)", "rev-vdW-DF2": 0.34, "r²SCAN+rVV10": 0.22, "optB88-vdW": 0.42, "RPBE": 0.37}, {"member": "CoSi₂(111)", "rev-vdW-DF2": 0.07, "r²SCAN+rVV10": 0.09, "optB88-vdW": 0.12, "RPBE": 0.12}, {"member": "CsCl-type RuSi(110)", "rev-vdW-DF2": 0.33, "r²SCAN+rVV10": 0.34, "optB88-vdW": 0.34, "RPBE": 0.26}, {"member": "Cu(111)", "rev-vdW-DF2": 0.49, "r²SCAN+rVV10": 0.45, "optB88-vdW": 0.54, "RPBE": 0.47}, {"member": "D0₂₃-ZrAl₃(110)", "rev-vdW-DF2": 0.87, "r²SCAN+rVV10": 0.94, "optB88-vdW": 0.89, "RPBE": 1.07}, {"member": "HfN(100)", "rev-vdW-DF2": 1.09, "r²SCAN+rVV10": 0.92, "optB88-vdW": 1.01, "RPBE": 1.12}, {"member": "HfSi(210)", "rev-vdW-DF2": -0.21, "r²SCAN+rVV10": -0.24, "optB88-vdW": -0.17, "RPBE": -0.05}, {"member": "Ir(111)", "rev-vdW-DF2": -0.14, "r²SCAN+rVV10": -0.21, "optB88-vdW": -0.06, "RPBE": -0.04}, {"member": "IrAl(110)", "rev-vdW-DF2": -0.29, "r²SCAN+rVV10": -0.38, "optB88-vdW": -0.21, "RPBE": -0.36}, {"member": "IrSi(011)", "rev-vdW-DF2": 0.27, "r²SCAN+rVV10": 0.16, "optB88-vdW": 0.36, "RPBE": 0.34}, {"member": "MnP-type RhSi(011)", "rev-vdW-DF2": 0.43, "r²SCAN+rVV10": 0.46, "optB88-vdW": 0.38, "RPBE": 0.35}, {"member": "Mo(110)", "rev-vdW-DF2": -0.35, "r²SCAN+rVV10": -0.4, "optB88-vdW": -0.29, "RPBE": -0.28}, {"member": "Mo(111)", "rev-vdW-DF2": 0.0, "r²SCAN+rVV10": 0.02, "optB88-vdW": 0.03, "RPBE": 0.03}, {"member": "Mo(321)", "rev-vdW-DF2": -0.14, "r²SCAN+rVV10": -0.16, "optB88-vdW": -0.13, "RPBE": -0.09}, {"member": "Mo₃Si(110)", "rev-vdW-DF2": 0.48, "r²SCAN+rVV10": 0.52, "optB88-vdW": 0.55, "RPBE": 0.66}, {"member": "Mo₅Si₃(110)", "rev-vdW-DF2": -0.06, "r²SCAN+rVV10": -0.17, "optB88-vdW": -0.02, "RPBE": -0.07}, {"member": "NbSi₂(10-12)", "note": "CHNH2* moves an atom of the slab by 1.05 Å, so it doesn't simply lie on the face as that was cut.", "rev-vdW-DF2": 0.22, "r²SCAN+rVV10": 0.23, "optB88-vdW": 0.23, "RPBE": 0.4}, {"member": "Ni(111)", "rev-vdW-DF2": -0.01, "r²SCAN+rVV10": -0.04, "optB88-vdW": 0.08, "RPBE": 0.14}, {"member": "NiAl(100)", "rev-vdW-DF2": 0.23, "r²SCAN+rVV10": 0.27, "optB88-vdW": 0.16, "RPBE": 0.32}, {"member": "NiAl(110)", "rev-vdW-DF2": 0.24, "r²SCAN+rVV10": 0.15, "optB88-vdW": 0.26, "RPBE": 0.39}, {"member": "NiSi(010)", "rev-vdW-DF2": 0.3, "r²SCAN+rVV10": 0.24, "optB88-vdW": 0.28, "RPBE": 0.34}, {"member": "NiSi(111)", "rev-vdW-DF2": -0.14, "r²SCAN+rVV10": -0.3, "optB88-vdW": -0.12, "RPBE": -0.04}, {"member": "NiSi₂(111)", "rev-vdW-DF2": 0.63, "r²SCAN+rVV10": 0.59, "optB88-vdW": 0.63, "RPBE": 0.71}, {"member": "Ni₂Al₃(10-11)", "rev-vdW-DF2": 0.39, "r²SCAN+rVV10": 0.47, "optB88-vdW": 0.32, "RPBE": 0.41}, {"member": "Pt(111)", "rev-vdW-DF2": 0.02, "r²SCAN+rVV10": -0.12, "optB88-vdW": 0.15, "RPBE": 0.18}, {"member": "PtSi(011)", "rev-vdW-DF2": 0.15, "r²SCAN+rVV10": 0.1, "optB88-vdW": 0.12, "RPBE": 0.14}, {"member": "Rh(111)", "rev-vdW-DF2": -0.1, "r²SCAN+rVV10": -0.18, "optB88-vdW": 0.01, "RPBE": 0.03}, {"member": "RhAl(110)", "rev-vdW-DF2": 0.05, "r²SCAN+rVV10": 0.0, "optB88-vdW": 0.14, "RPBE": 0.01}, {"member": "Ru(0001)", "rev-vdW-DF2": -0.24, "r²SCAN+rVV10": -0.26, "optB88-vdW": -0.2, "RPBE": -0.19}, {"member": "Ru(10-11)", "rev-vdW-DF2": -0.35, "r²SCAN+rVV10": -0.39, "optB88-vdW": -0.3, "RPBE": -0.32}, {"member": "Ru(10-15)", "rev-vdW-DF2": -0.01, "r²SCAN+rVV10": -0.06, "optB88-vdW": 0.06, "RPBE": 0.07}, {"member": "RuAl(100)", "rev-vdW-DF2": 1.13, "r²SCAN+rVV10": 1.22, "optB88-vdW": 1.13, "RPBE": 1.29}, {"member": "RuAl(110)", "rev-vdW-DF2": -0.28, "r²SCAN+rVV10": -0.44, "optB88-vdW": -0.21, "RPBE": -0.17}, {"member": "ScSi(010)", "rev-vdW-DF2": 0.68, "r²SCAN+rVV10": 0.77, "optB88-vdW": 0.69, "RPBE": 0.84}, {"member": "TaSi₂(10-12)", "note": "CHNH2* moves an atom of the slab by 1.07 Å, so it doesn't simply lie on the face as that was cut.", "rev-vdW-DF2": 0.36, "r²SCAN+rVV10": 0.37, "optB88-vdW": 0.38, "RPBE": 0.54}, {"member": "TiN(100)", "rev-vdW-DF2": 1.18, "r²SCAN+rVV10": 1.22, "optB88-vdW": 1.24, "RPBE": 1.38}, {"member": "TiSi(210)", "rev-vdW-DF2": -0.16, "r²SCAN+rVV10": -0.14, "optB88-vdW": -0.12, "RPBE": 0.01}, {"member": "Ti₅Si₃(0001)", "note": "CH2NH2* has no spin in r²SCAN+rVV10, which would make the slab a stronger magnet. Its energy includes rev-vdW-DF2's change with spin less the clean slab's, of -0.02 eV. CH2NH2* had the program's warning on its electronic state: unconfirmed state. CHNH2* has no spin in r²SCAN+rVV10, which would make the slab a stronger magnet. Its energy includes rev-vdW-DF2's change with spin less the clean slab's, of -0.02 eV. CHNH2* had the program's warning on its electronic state: unconfirmed state. H* has no spin in r²SCAN+rVV10, which would make the slab a stronger magnet. Its energy includes rev-vdW-DF2's change with spin less the clean slab's, of -0.03 eV. H* had the program's warning on its electronic state: changed order, unconfirmed state.", "rev-vdW-DF2": -0.73, "r²SCAN+rVV10": -0.78, "optB88-vdW": -0.7, "RPBE": -0.62}, {"member": "W(110)", "rev-vdW-DF2": -0.42, "r²SCAN+rVV10": -0.55, "optB88-vdW": -0.35, "RPBE": -0.39}, {"member": "ZrSi₂(021)", "rev-vdW-DF2": 0.25, "r²SCAN+rVV10": 0.26, "optB88-vdW": 0.3, "RPBE": 0.38}, {"member": "hexagonal MoSi₂(10-11)", "note": "CH2NH2* moves an atom of the slab by 0.87 Å, so it doesn't simply lie on the face as that was cut.", "rev-vdW-DF2": 0.13, "r²SCAN+rVV10": 0.14, "optB88-vdW": 0.17, "RPBE": 0.22}, {"member": "tetragonal MoSi₂(110)", "rev-vdW-DF2": 0.19, "r²SCAN+rVV10": 0.13, "optB88-vdW": 0.27, "RPBE": 0.36}, {"member": "tetragonal MoSi₂(112)", "note": "CHNH2* moves distant atoms of the slab by up to 0.43 Å, so its energy may include a change of the face itself.", "rev-vdW-DF2": 0.31, "r²SCAN+rVV10": 0.3, "optB88-vdW": 0.3, "RPBE": 0.39}, {"member": "tetragonal WSi₂(112)", "note": "CHNH2* moves distant atoms of the slab by up to 0.44 Å, so its energy may include a change of the face itself.", "rev-vdW-DF2": 0.25, "r²SCAN+rVV10": 0.21, "optB88-vdW": 0.24, "RPBE": 0.34}, {"member": "β-Mo₂N(001)", "note": "CH2NH2* had the program's warning on its electronic state: density in vacuum.", "rev-vdW-DF2": 0.07, "r²SCAN+rVV10": 0.12, "optB88-vdW": 0.18, "RPBE": 0.32}, {"member": "γ-TiAl(110)", "rev-vdW-DF2": -0.16, "r²SCAN+rVV10": -0.18, "optB88-vdW": -0.06, "RPBE": 0.25}, {"member": "δ-Ni₂Si(100)", "rev-vdW-DF2": 0.36, "r²SCAN+rVV10": 0.34, "optB88-vdW": 0.45, "RPBE": 0.45}, {"member": "ε-TaN(10-11)", "rev-vdW-DF2": -0.55, "r²SCAN+rVV10": -0.56, "optB88-vdW": -0.56, "RPBE": -0.51}, {"member": "η₂-CuAl(001)", "rev-vdW-DF2": 0.85, "r²SCAN+rVV10": 1.04, "optB88-vdW": 0.75, "RPBE": 0.92}, {"member": "θ-CuAl₂(001)", "rev-vdW-DF2": -0.07, "r²SCAN+rVV10": -0.18, "optB88-vdW": -0.11, "RPBE": 0.04}, {"member": "θ-CuAl₂(101)", "rev-vdW-DF2": 0.53, "r²SCAN+rVV10": 0.48, "optB88-vdW": 0.56, "RPBE": 0.58}], "agreement": {"margin": 0.05, "all methods but RPBE": {"on_each_member's_sign": {"agree": 52, "disagree": 2, "too_close_to_tell": 6}, "on_each_pair's_order": {"agree": 1525, "disagree": 25, "too_close_to_tell": 220}}, "all methods": {"on_each_member's_sign": {"agree": 46, "disagree": 3, "too_close_to_tell": 11}, "on_each_pair's_order": {"agree": 1453, "disagree": 69, "too_close_to_tell": 248}}, "r²SCAN+rVV10 against rev-vdW-DF2": {"on_each_member's_sign": {"agree": 54, "disagree": 0, "too_close_to_tell": 6}, "on_each_pair's_order": {"agree": 1580, "disagree": 4, "too_close_to_tell": 186}, "mean_difference": -0.0237, "mean_absolute_difference_as_percent_of_the_mean_size": 17.2, "mean_absolute_difference_in_changes_between_members_as_percent_of_their_mean_size": 17.1}, "optB88-vdW against rev-vdW-DF2": {"on_each_member's_sign": {"agree": 52, "disagree": 0, "too_close_to_tell": 8}, "on_each_pair's_order": {"agree": 1573, "disagree": 2, "too_close_to_tell": 195}, "mean_difference": 0.0342, "mean_absolute_difference_as_percent_of_the_mean_size": 14.7, "mean_absolute_difference_in_changes_between_members_as_percent_of_their_mean_size": 11.9}, "RPBE against rev-vdW-DF2": {"on_each_member's_sign": {"agree": 47, "disagree": 1, "too_close_to_tell": 12}, "on_each_pair's_order": {"agree": 1506, "disagree": 37, "too_close_to_tell": 227}, "mean_difference": 0.104, "mean_absolute_difference_as_percent_of_the_mean_size": 32.9, "mean_absolute_difference_in_changes_between_members_as_percent_of_their_mean_size": 21.5}}}, {"quantity": "the barrier, as the rise from the reactants to the highest of them, the top and the products, in eV", "methods_and_checks": ["Plane-wave PAW DFT. rev-vdW-DF2 made the structures and vibrations, from starts that learned potentials proposed, and r²SCAN+rVV10, optB88-vdW and RPBE are single points on those structures. optB88-vdW is close kin to rev-vdW-DF2, so their agreement shows little, and RPBE has no dispersion, so it binds large fragments too weakly. A star marks what is adsorbed. Each fragment is alone in its cell on a clean face, where a film that grows is crowded and rough. Energies are electronic, with no zero-point energy unless they say so. Against 15 barriers of small molecules on Ru, Rh, Ir and NiAl, derived from measurements (three are those of functionals that match molecular beams, one of them RPBE), the mean absolute error was 0.41 eV (46% of the mean size) in rev-vdW-DF2, 0.50 (55%) in r²SCAN+rVV10, 0.35 (39%) in optB88-vdW and 0.16 (18%) in RPBE. On average rev-vdW-DF2 put the 7 from the gas 0.56 eV (77%) too low, the 5 splittings on the surface 0.29 eV (31%) too low and the 3 recombinations 0.28 eV (22%) too high. In rev-vdW-DF2, 29 differences between them of over 0.2 eV (0.87 on average) were 58% off, and 86% had the right sign. So rev-vdW-DF2 missed our pass mark (0.2 eV and 25%, with differences under 50% off and 85% right in sign). RPBE met it. Trends between faces are barely tested. No measured case had a halogen, a precursor or a large ligand, or was on Mo or a silicide."], "members": [{"member": "Al₃Sc(111)", "rev-vdW-DF2": 1.11, "r²SCAN+rVV10": 1.17, "optB88-vdW": 1.15, "RPBE": 1.23}, {"member": "Al₃Ta(110)", "rev-vdW-DF2": 1.51, "r²SCAN+rVV10": 1.56, "optB88-vdW": 1.6, "RPBE": 1.77}, {"member": "Al₃Ti(110)", "rev-vdW-DF2": 1.0, "r²SCAN+rVV10": 1.06, "optB88-vdW": 1.06, "RPBE": 1.29}, {"member": "C49-TiSi₂(021)", "rev-vdW-DF2": 1.32, "r²SCAN+rVV10": 1.46, "optB88-vdW": 1.4, "RPBE": 1.47}, {"member": "C54-TiSi₂(111)", "rev-vdW-DF2": 0.96, "r²SCAN+rVV10": 1.06, "optB88-vdW": 1.05, "RPBE": 1.21}, {"member": "C54-TiSi₂(131)", "rev-vdW-DF2": 0.85, "r²SCAN+rVV10": 0.91, "optB88-vdW": 0.93, "RPBE": 1.03}, {"member": "Co(0001)", "rev-vdW-DF2": 0.54, "r²SCAN+rVV10": 0.71, "optB88-vdW": 0.58, "RPBE": 0.63}, {"member": "CoAl(110)", "rev-vdW-DF2": 0.21, "r²SCAN+rVV10": 0.23, "optB88-vdW": 0.24, "RPBE": 0.24}, {"member": "CoSi(100)", "rev-vdW-DF2": 0.99, "r²SCAN+rVV10": 1.06, "optB88-vdW": 1.07, "RPBE": 1.02}, {"member": "CoSi₂(110)", "rev-vdW-DF2": 1.09, "r²SCAN+rVV10": 1.04, "optB88-vdW": 1.23, "RPBE": 1.21}, {"member": "CoSi₂(111)", "rev-vdW-DF2": 0.51, "r²SCAN+rVV10": 0.55, "optB88-vdW": 0.54, "RPBE": 0.45}, {"member": "CsCl-type RuSi(110)", "rev-vdW-DF2": 0.74, "r²SCAN+rVV10": 0.67, "optB88-vdW": 0.81, "RPBE": 0.89}, {"member": "Cu(111)", "rev-vdW-DF2": 1.05, "r²SCAN+rVV10": 1.1, "optB88-vdW": 1.1, "RPBE": 0.99}, {"member": "D0₂₃-ZrAl₃(110)", "rev-vdW-DF2": 1.39, "r²SCAN+rVV10": 1.51, "optB88-vdW": 1.45, "RPBE": 1.62}, {"member": "HfN(100)", "rev-vdW-DF2": 1.56, "r²SCAN+rVV10": 1.68, "optB88-vdW": 1.55, "RPBE": 1.5}, {"member": "HfSi(210)", "rev-vdW-DF2": 0.78, "r²SCAN+rVV10": 0.83, "optB88-vdW": 0.84, "RPBE": 0.88}, {"member": "Ir(111)", "rev-vdW-DF2": 0.51, "r²SCAN+rVV10": 0.45, "optB88-vdW": 0.63, "RPBE": 0.61}, {"member": "IrAl(110)", "rev-vdW-DF2": 0.56, "r²SCAN+rVV10": 0.48, "optB88-vdW": 0.68, "RPBE": 0.65}, {"member": "IrSi(011)", "rev-vdW-DF2": 0.78, "r²SCAN+rVV10": 0.88, "optB88-vdW": 0.74, "RPBE": 0.67}, {"member": "MnP-type RhSi(011)", "rev-vdW-DF2": 0.81, "r²SCAN+rVV10": 0.88, "optB88-vdW": 0.83, "RPBE": 0.79}, {"member": "Mo(110)", "rev-vdW-DF2": 0.57, "r²SCAN+rVV10": 0.59, "optB88-vdW": 0.65, "RPBE": 0.65}, {"member": "Mo(111)", "rev-vdW-DF2": 0.63, "r²SCAN+rVV10": 0.69, "optB88-vdW": 0.67, "RPBE": 0.67}, {"member": "Mo(321)", "rev-vdW-DF2": 0.75, "r²SCAN+rVV10": 0.8, "optB88-vdW": 0.89, "RPBE": 1.04}, {"member": "Mo₃Si(110)", "rev-vdW-DF2": 0.91, "r²SCAN+rVV10": 1.0, "optB88-vdW": 0.96, "RPBE": 1.05}, {"member": "Mo₅Si₃(110)", "rev-vdW-DF2": 0.87, "r²SCAN+rVV10": 0.89, "optB88-vdW": 0.96, "RPBE": 0.98}, {"member": "NbSi₂(10-12)", "note": "CHNH2* moves an atom of the slab by 1.05 Å, so it doesn't simply lie on the face as that was cut. The top moves an atom of the slab by 1.17 Å, so it doesn't simply lie on the face as that was cut.", "rev-vdW-DF2": 1.11, "r²SCAN+rVV10": 1.19, "optB88-vdW": 1.15, "RPBE": 1.25}, {"member": "Ni(111)", "rev-vdW-DF2": 0.59, "r²SCAN+rVV10": 0.54, "optB88-vdW": 0.69, "RPBE": 0.74}, {"member": "NiAl(100)", "rev-vdW-DF2": 1.53, "r²SCAN+rVV10": 1.66, "optB88-vdW": 1.53, "RPBE": 1.49}, {"member": "NiAl(110)", "rev-vdW-DF2": 0.69, "r²SCAN+rVV10": 0.66, "optB88-vdW": 0.72, "RPBE": 0.83}, {"member": "NiSi(010)", "rev-vdW-DF2": 1.43, "r²SCAN+rVV10": 1.56, "optB88-vdW": 1.41, "RPBE": 1.31}, {"member": "NiSi(111)", "rev-vdW-DF2": 1.32, "r²SCAN+rVV10": 1.41, "optB88-vdW": 1.31, "RPBE": 1.25}, {"member": "NiSi₂(111)", "rev-vdW-DF2": 1.28, "r²SCAN+rVV10": 1.4, "optB88-vdW": 1.3, "RPBE": 1.36}, {"member": "Ni₂Al₃(10-11)", "rev-vdW-DF2": 1.6, "r²SCAN+rVV10": 1.74, "optB88-vdW": 1.59, "RPBE": 1.54}, {"member": "Pt(111)", "rev-vdW-DF2": 0.82, "r²SCAN+rVV10": 0.73, "optB88-vdW": 0.95, "RPBE": 0.98}, {"member": "PtSi(011)", "rev-vdW-DF2": 1.09, "r²SCAN+rVV10": 1.2, "optB88-vdW": 1.1, "RPBE": 1.18}, {"member": "Rh(111)", "rev-vdW-DF2": 0.49, "r²SCAN+rVV10": 0.44, "optB88-vdW": 0.6, "RPBE": 0.61}, {"member": "RhAl(110)", "rev-vdW-DF2": 0.6, "r²SCAN+rVV10": 0.57, "optB88-vdW": 0.72, "RPBE": 0.72}, {"member": "Ru(0001)", "rev-vdW-DF2": 0.31, "r²SCAN+rVV10": 0.31, "optB88-vdW": 0.35, "RPBE": 0.34}, {"member": "Ru(10-11)", "rev-vdW-DF2": 0.34, "r²SCAN+rVV10": 0.35, "optB88-vdW": 0.38, "RPBE": 0.36}, {"member": "Ru(10-15)", "rev-vdW-DF2": 0.64, "r²SCAN+rVV10": 0.65, "optB88-vdW": 0.73, "RPBE": 0.7}, {"member": "RuAl(100)", "rev-vdW-DF2": 1.67, "r²SCAN+rVV10": 1.82, "optB88-vdW": 1.66, "RPBE": 1.63}, {"member": "RuAl(110)", "rev-vdW-DF2": 0.3, "r²SCAN+rVV10": 0.23, "optB88-vdW": 0.41, "RPBE": 0.38}, {"member": "ScSi(010)", "rev-vdW-DF2": 1.57, "r²SCAN+rVV10": 1.76, "optB88-vdW": 1.63, "RPBE": 1.75}, {"member": "TaSi₂(10-12)", "note": "CHNH2* moves an atom of the slab by 1.07 Å, so it doesn't simply lie on the face as that was cut.", "rev-vdW-DF2": 1.23, "r²SCAN+rVV10": 1.28, "optB88-vdW": 1.33, "RPBE": 1.28}, {"member": "TiN(100)", "rev-vdW-DF2": 1.64, "r²SCAN+rVV10": 1.77, "optB88-vdW": 1.64, "RPBE": 1.6}, {"member": "TiSi(210)", "rev-vdW-DF2": 0.8, "r²SCAN+rVV10": 0.9, "optB88-vdW": 0.86, "RPBE": 0.91}, {"member": "Ti₅Si₃(0001)", "note": "CH2NH2* has no spin in r²SCAN+rVV10, which would make the slab a stronger magnet. Its energy includes rev-vdW-DF2's change with spin less the clean slab's, of -0.02 eV. CH2NH2* had the program's warning on its electronic state: unconfirmed state. CHNH2* has no spin in r²SCAN+rVV10, which would make the slab a stronger magnet. Its energy includes rev-vdW-DF2's change with spin less the clean slab's, of -0.02 eV. CHNH2* had the program's warning on its electronic state: unconfirmed state. H* has no spin in r²SCAN+rVV10, which would make the slab a stronger magnet. Its energy includes rev-vdW-DF2's change with spin less the clean slab's, of -0.03 eV. H* had the program's warning on its electronic state: changed order, unconfirmed state. The top has no spin in r²SCAN+rVV10, which would make the slab a stronger magnet. Its energy includes rev-vdW-DF2's change with spin less the clean slab's, of -0.01 eV. The top had the program's warning on its electronic state: unconfirmed state. ", "rev-vdW-DF2": 0.97, "r²SCAN+rVV10": 1.07, "optB88-vdW": 0.99, "RPBE": 1.1}, {"member": "W(110)", "rev-vdW-DF2": 0.53, "r²SCAN+rVV10": 0.56, "optB88-vdW": 0.56, "RPBE": 0.56}, {"member": "ZrSi₂(021)", "rev-vdW-DF2": 1.21, "r²SCAN+rVV10": 1.34, "optB88-vdW": 1.27, "RPBE": 1.36}, {"member": "hexagonal MoSi₂(10-11)", "note": "CH2NH2* moves an atom of the slab by 0.87 Å, so it doesn't simply lie on the face as that was cut.", "rev-vdW-DF2": 0.78, "r²SCAN+rVV10": 0.86, "optB88-vdW": 0.89, "RPBE": 0.85}, {"member": "tetragonal MoSi₂(110)", "rev-vdW-DF2": 0.79, "r²SCAN+rVV10": 0.8, "optB88-vdW": 0.92, "RPBE": 0.98}, {"member": "tetragonal MoSi₂(112)", "note": "CHNH2* moves distant atoms of the slab by up to 0.43 Å, so its energy may include a change of the face itself.", "rev-vdW-DF2": 1.43, "r²SCAN+rVV10": 1.51, "optB88-vdW": 1.5, "RPBE": 1.67}, {"member": "tetragonal WSi₂(112)", "note": "CHNH2* moves distant atoms of the slab by up to 0.44 Å, so its energy may include a change of the face itself. ", "rev-vdW-DF2": 1.19, "r²SCAN+rVV10": 1.24, "optB88-vdW": 1.22, "RPBE": 1.23}, {"member": "β-Mo₂N(001)", "note": "CH2NH2* had the program's warning on its electronic state: density in vacuum.", "rev-vdW-DF2": 0.71, "r²SCAN+rVV10": 0.76, "optB88-vdW": 0.79, "RPBE": 0.92}, {"member": "γ-TiAl(110)", "rev-vdW-DF2": 0.93, "r²SCAN+rVV10": 0.97, "optB88-vdW": 1.0, "RPBE": 1.22}, {"member": "δ-Ni₂Si(100)", "rev-vdW-DF2": 0.79, "r²SCAN+rVV10": 0.79, "optB88-vdW": 0.89, "RPBE": 0.9}, {"member": "ε-TaN(10-11)", "rev-vdW-DF2": 0.79, "r²SCAN+rVV10": 0.85, "optB88-vdW": 0.81, "RPBE": 0.84}, {"member": "η₂-CuAl(001)", "rev-vdW-DF2": 1.73, "r²SCAN+rVV10": 1.86, "optB88-vdW": 1.7, "RPBE": 1.67}, {"member": "θ-CuAl₂(001)", "rev-vdW-DF2": 1.45, "r²SCAN+rVV10": 1.39, "optB88-vdW": 1.5, "RPBE": 1.6}, {"member": "θ-CuAl₂(101)", "rev-vdW-DF2": 1.3, "r²SCAN+rVV10": 1.26, "optB88-vdW": 1.39, "RPBE": 1.4}], "agreement": {"margin": 0.05, "all methods but RPBE": {"on_each_member's_sign": {"agree": 60, "disagree": 0}, "on_each_pair's_order": {"agree": 1529, "disagree": 40, "too_close_to_tell": 201}}, "all methods": {"on_each_member's_sign": {"agree": 60, "disagree": 0}, "on_each_pair's_order": {"agree": 1456, "disagree": 84, "too_close_to_tell": 230}}, "r²SCAN+rVV10 against rev-vdW-DF2": {"on_each_member's_sign": {"agree": 60, "disagree": 0}, "on_each_pair's_order": {"agree": 1581, "disagree": 6, "too_close_to_tell": 183}, "mean_difference": 0.0507, "mean_absolute_difference_as_percent_of_the_mean_size": 7.6, "mean_absolute_difference_in_changes_between_members_as_percent_of_their_mean_size": 17.5}, "optB88-vdW against rev-vdW-DF2": {"on_each_member's_sign": {"agree": 60, "disagree": 0}, "on_each_pair's_order": {"agree": 1575, "disagree": 1, "too_close_to_tell": 194}, "mean_difference": 0.0575, "mean_absolute_difference_as_percent_of_the_mean_size": 6.4, "mean_absolute_difference_in_changes_between_members_as_percent_of_their_mean_size": 11.5}, "RPBE against rev-vdW-DF2": {"on_each_member's_sign": {"agree": 60, "disagree": 0}, "on_each_pair's_order": {"agree": 1510, "disagree": 39, "too_close_to_tell": 221}, "mean_difference": 0.09, "mean_absolute_difference_as_percent_of_the_mean_size": 11.9, "mean_absolute_difference_in_changes_between_members_as_percent_of_their_mean_size": 25.6}}}]}